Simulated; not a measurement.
{"formula": "Rb2NaAlH6", "space_group": "Fm-3m", "property": "spin–orbit splittings at the band edges", "method": {"name": "r²SCAN with spin–orbit coupling", "program": "dft", "known_error": "In our tests on 11 semiconductors with no atom heavier than tellurium, r²SCAN's split-off energies were typically 5% under the measured ones (in Carrier and Wei, arXiv:cond-mat/0403409), while its gaps are usually too narrow, and its spin splittings have had only one test against measurement (Sakano et al., arXiv:1205.3005)."}, "notes": ["The bands, and so the gap, were made self-consistent with spin–orbit coupling, with no atom moved.", "The crystal has an inversion, which with time reversal keeps every level twofold, so no band's spins are split.", "The remaining notes are on the crystal's structure and ground state.", "The gap in r²SCAN is typically 20 to 30% too narrow, by our tests."], "structure": {"cell": {"a": 8.274}, "sites": [["Rb", "8c", 0.25, 0.25, 0.25], ["Na", "4a", 0, 0, 0], ["Al", "4b", 0.5, 0.5, 0.5], ["H", "24e", 0.2851, 0, 0]], "relaxed_in": "r²SCAN", "starting_structure": "a calculated one from the Alexandria database"}, "values": {"r²SCAN_gap_without_the_coupling_eV": 2.87, "r²SCAN_gap_with_the_coupling_eV": 2.87, "valence_top_at": "X", "conduction_bottom_at": "Γ", "valence_spin_splitting_meV": 0, "valence_spin_splitting_coefficient_α_eV_Å": 0, "conduction_spin_splitting_meV": 0, "conduction_spin_splitting_coefficient_α_eV_Å": 0}, "ground_state": {"method": "r²SCAN", "program": "dft", "energy_above_hull_meV_per_atom": 0, "magnetic_order": "none"}, "notes_on_the_results": {"notes": ["Without the coupling, neither edge is a threefold level that lies clear of the other bands, so no split-off energy is given."]}, "run_times": {"this_property": ["r²SCAN+SOC single point with band energies (10 atoms, 4×4×4 k-mesh, with a search for the band edges over many further k-points): 3 s on 16 vCPUs (AMD EPYC)."]}}